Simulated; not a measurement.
{"material": "NbAu₂ on AlGaN₂(000-1)", "family": "contacts to nitride semiconductors", "design": {"semiconductor": "AlGaN2", "face": "(000-1)", "contact": "NbAu2"}, "name": "NbAu₂ on AlGaN₂(000-1)", "semiconductor": "AlGaN2", "semiconductor_face": "(000-1)", "contact": "NbAu2", "contact_structure": "relaxed from COD 1510446", "contact_space_group": "P6/mmm", "spin": "none, so any magnetic order is left out", "terminating_element": null, "segregated_element": null, "method": "Periodic cells of alternating semiconductor and contact, each with two interfaces and its own orientation of the contact, which takes the strain. The learned potential PET-MAD chose each cell's endings and arrangement. Our DFT code then relaxed all but the semiconductor's middle in r²SCAN (PAW, 480 eV). A barrier joins r²SCAN's Fermi level to the bulk's HSE06 band edges through the electrostatic potential in that middle, with spin–orbit coupling in the valence edge. It is the named face's, and the interface energy is the mean of that face's and the opposite one's. The interface energy is against the bulk semiconductor and the strained contact, whose strain energy is the learned potential's, at the chemical potentials given, which are in the middle of any range that is left free, and against the pure element for any added atoms. That with no reservoir has each cell at the potentials that favour it least, of those that the two crystals allow with the difference between the two mixed elements held as given. A relaxation has settled once its forces are under 0.12 eV/Å and the next step promises under 0.03 eV, or once they are under 0.35 eV/Å and two steps have gained under 0.03 eV.", "check_against_measurements": {"summary": "This method failed its comparison with measurements on such contacts. Against published electron barriers of 13 contacts on GaN and AlN, it was 1.16 eV off (root mean square), though studies of n-type and p-type layers differ by more than that among themselves. Within one study, the difference between two contacts was 1.00 eV off, which is worse than the 0.42 eV of predicting none. AlGaN₂, BN, most compounds and interface energies are unchecked. That comparison came before the search was made to favour stoichiometric faces, and a rerun of most of its cases was still worse than predicting none. The calculated gaps of GaN and AlN are 3.15 and 5.61 eV, against a measured 3.43 (Liu et al., MRS Proceedings) and 6.02 (Physical Review B 82, 075208, 2010). So these values are this method's, and aren't known to be a real contact's.", "properties": {}}, "notes": ["across this face the ordered alloy is a stack of pure planes, and each face is tried with only three of its four endings, so which parent compound's layer the contact meets, and a surplus of up to a plane, needn't be a preference", "on this polar face the barrier is rough, as the potential's slope in the semiconductor's middle is followed in a straight line to the face", "every interface is clean and at 0 K; the search lets the outer 3 to 4 Å of each crystal mix, which for a reactive metal can take up most or all of the contact, as that may be only 11 Å thick", "the search is short and can miss the lowest arrangement, and the barriers have no image lowering or band bending", "the k-mesh is shifted to leave out the zone's centre, so states at a band's very edge aren't sampled; a negative barrier means that the Fermi level lies in the band, and its size is rough", "VASP supplied the band edges' small steps from the k-mesh to the true extrema, and the spin–orbit shift", "the two mixed elements' chemical potentials differ as the energies of formation of AlN and GaN do, or as nearly as the contact allows", "in choosing the cells, any more or less N than a stoichiometric face has was priced at whichever end of the semiconductor's range of chemical potentials favours it least", "AlGaN₂ is an ordered crystal, which stands for the alloy with equal parts", "the search could add or remove outer atoms, so the element that meets the contact needn't be the one that usually ends this face"], "caution": "Some of these results are doubtful; see the notes after them.", "electron_barrier_eV": 2.12, "hole_barrier_eV": 2.06, "hse06_band_gap_eV": 4.18, "interface_energy_J_per_m2": 1.79, "interface_energy_with_no_reservoir_J_per_m2": 1.82, "values_are": "means over the cells", "cells_without_a_result": 0, "barrier_standard_error_eV": 0.27, "barrier_standard_error_is": "from the 0.27 eV by which such a contact's cells usually scatter", "chemical_potentials_against_the_elements_eV": {"Al": -2.6, "Ga": -0.65, "N": -0.65, "Nb": -0.25, "Au": -0.13}, "cells": [{"contact_face": "(11-20)", "contact_strains_percent": [-0.7, -2.6], "area_angstrom2": 42.8, "formula": "Al24Au23Ga21N45Nb12", "electron_barrier_eV": 2.12, "hole_barrier_eV": 2.06, "interface_energy_J_per_m2": 1.79, "rough_electron_barrier_at_the_opposite_face_eV": 1.06, "k_mesh": [6, 4, 1], "largest_force_eV_per_angstrom": 0.149, "relaxation_settled": true, "thickest_mixed_layer_angstrom": 2.6, "contact_atoms": 35, "contact_atoms_over_3.6_angstrom_from_the_semiconductors": 21, "structure_from_the_learned_potential": {"lattice_angstrom": [[4.718, 2.724, 0.0], [-6.291, 5.448, 0.0], [-3.389, 0.679, 37.473]], "species": ["Nb", "Nb", "Au", "Au", "Au", "Au", "Ga", "Nb", "Au", "Au", "Au", "Au", "Al", "N", "Al", "Nb", "Al", "Al", "N", "N", "N", "N", "Ga", "Ga", "Ga", "Ga", "N", "N", "N", "N", "N", "Ga", "Al", "Al", "Al", "Al", "Al", "N", "N", "N", "N", "N", "Ga", "Ga", "Ga", "Ga", "Ga", "N", "N", "N", "N", "N", "Al", "Al", "Al", "Al", "Al", "N", "N", "N", "N", "N", "Ga", "Ga", "Ga", "Ga", "Ga", "N", "N", "N", "N", "N", "Al", "Al", "Al", "Al", "Al", "N", "N", "N", "N", "N", "Ga", "Ga", "Ga", "Ga", "Ga", "N", "N", "N", "N", "N", "Al", "Al", "Al", "Al", "Al", "N", "N", "N", "N", "N", "Nb", "Nb", "Au", "Au", "Au", "Au", "Au", "Au", "Au", "Nb", "Nb", "Nb", "Nb", "Au", "Au", "Au", "Au", "Nb", "Nb", "Au", "Au", "Au", "Au"], "cartesian_positions_angstrom": [[-1.436, 4.703, -15.588], [-3.776, 3.361, -15.595], [-1.347, 1.775, -15.554], [2.366, 0.856, -15.513], [0.99, 3.197, -15.372], [0.032, -0.562, -15.521], [-0.977, 6.511, -13.233], [2.788, 2.636, -13.275], [0.607, 0.899, -12.79], [-1.521, 2.808, -12.987], [-3.143, 5.146, -13.085], [0.63, 4.573, -12.907], [-1.588, 8.143, -10.55], [3.194, 3.66, -9.863], [-1.597, 2.751, -10.513], [1.616, 2.716, -10.679], [-3.113, 5.432, -10.561], [0.021, 5.458, -10.537], [-1.555, 6.35, -9.954], [-4.705, 6.286, -9.901], [-3.15, 3.639, -9.916], [-0.052, 3.662, -9.902], [-1.565, 6.352, -7.946], [-3.147, 3.638, -7.93], [-4.715, 6.348, -7.906], [-0.002, 3.63, -7.907], [1.568, 2.718, -7.282], [-1.569, 8.162, -7.287], [-1.578, 2.729, -7.281], [0.003, 5.449, -7.292], [-3.135, 5.451, -7.293], [3.146, 3.633, -7.871], [-3.139, 5.449, -5.376], [-1.573, 2.728, -5.368], [0.002, 5.45, -5.376], [0.005, -0.006, -5.371], [1.571, 2.721, -5.366], [-4.716, 6.353, -4.823], [-3.146, 3.633, -4.822], [-1.57, 6.354, -4.821], [3.146, 3.63, -4.826], [0.001, 3.633, -4.822], [-4.718, 6.356, -2.846], [-3.145, 3.632, -2.846], [-1.573, 6.356, -2.846], [3.145, 3.632, -2.846], [0.0, 3.632, -2.846], [-3.145, 5.448, -2.178], [-1.573, 2.724, -2.178], [0.0, 5.448, -2.178], [0.0, 0.0, -2.178], [1.573, 2.724, -2.178], [-3.145, 5.448, -0.286], [-1.573, 2.724, -0.286], [0.0, 5.448, -0.286], [0.0, 0.0, -0.286], [1.573, 2.724, -0.286], [-4.718, 6.356, 0.286], [-3.145, 3.632, 0.286], [-1.573, 6.356, 0.286], [3.145, 3.632, 0.286], [0.0, 3.632, 0.286], [-4.718, 6.356, 2.252], [-3.145, 3.632, 2.252], [-1.573, 6.356, 2.252], [3.145, 3.632, 2.252], [0.0, 3.632, 2.252], [-3.145, 5.448, 2.919], [-1.573, 2.724, 2.919], [0.0, 5.448, 2.919], [0.0, 0.0, 2.919], [1.573, 2.724, 2.919], [-3.145, 5.446, 4.806], [-1.57, 2.726, 4.816], [0.004, 5.446, 4.81], [-0.001, 0.001, 4.806], [1.573, 2.728, 4.81], [-4.719, 6.356, 5.382], [-3.147, 3.634, 5.393], [-1.573, 6.355, 5.382], [3.147, 3.629, 5.393], [0.003, 3.634, 5.399], [1.575, 0.916, 7.329], [-1.565, 6.355, 7.329], [-3.148, 3.628, 7.353], [3.14, 3.633, 7.353], [0.002, 3.634, 7.368], [-1.576, 2.724, 8.006], [-3.145, 5.464, 8.01], [-6.278, 5.443, 8.01], [-0.014, 5.462, 8.032], [1.577, 2.707, 8.032], [-3.153, 5.415, 9.872], [4.687, 2.736, 9.872], [-1.558, 2.732, 9.914], [0.008, 5.43, 9.934], [1.561, 2.74, 9.933], [0.007, 3.636, 10.396], [3.149, 3.629, 10.395], [-3.146, 3.636, 10.395], [-1.616, 6.369, 10.558], [-4.728, 6.313, 10.559], [-2.117, 6.627, 12.515], [-4.758, 5.766, 12.524], [0.398, 3.856, 12.587], [-1.354, 1.194, 12.58], [-2.8, 3.689, 12.577], [1.97, 1.931, 14.648], [-0.482, 6.199, 14.622], [-2.941, 5.029, 14.899], [-0.272, 0.385, 14.899], [1.822, 4.687, 14.948], [-0.571, 3.306, 14.985], [-4.83, 5.4, 17.193], [-2.465, 6.754, 17.195], [-0.008, 5.194, 17.154], [-2.364, 3.82, 17.253], [1.336, 2.86, 17.18], [-1.032, 1.508, 17.245], [-0.501, 3.346, 19.593], [1.858, 4.712, 19.617], [-0.374, 0.412, 19.593], [1.995, 1.764, 19.546], [-0.617, 6.287, 19.528], [-2.967, 4.9, 19.631]]}, "structure_relaxed_in_r2scan": {"lattice_angstrom": [[4.718, 2.724, 0.0], [-6.291, 5.448, 0.0], [-3.345, 0.632, 37.483]], "species": ["Nb", "Nb", "Au", "Au", "Au", "Au", "Ga", "Nb", "Au", "Au", "Au", "Au", "Al", "N", "Al", "Nb", "Al", "Al", "N", "N", "N", "N", "Ga", "Ga", "Ga", "Ga", "N", "N", "N", "N", "N", "Ga", "Al", "Al", "Al", "Al", "Al", "N", "N", "N", "N", "N", "Ga", "Ga", "Ga", "Ga", "Ga", "N", "N", "N", "N", "N", "Al", "Al", "Al", "Al", "Al", "N", "N", "N", "N", "N", "Ga", "Ga", "Ga", "Ga", "Ga", "N", "N", "N", "N", "N", "Al", "Al", "Al", "Al", "Al", "N", "N", "N", "N", "N", "Ga", "Ga", "Ga", "Ga", "Ga", "N", "N", "N", "N", "N", "Al", "Al", "Al", "Al", "Al", "N", "N", "N", "N", "N", "Nb", "Nb", "Au", "Au", "Au", "Au", "Au", "Au", "Au", "Nb", "Nb", "Nb", "Nb", "Au", "Au", "Au", "Au", "Nb", "Nb", "Au", "Au", "Au", "Au"], "cartesian_positions_angstrom": [[-1.46, 4.764, -15.608], [-3.803, 3.425, -15.613], [-1.377, 1.849, -15.556], [2.321, 0.917, -15.506], [0.962, 3.269, -15.356], [-0.008, -0.486, -15.512], [-0.919, 6.501, -13.273], [2.774, 2.652, -13.221], [0.613, 0.9, -12.788], [-1.335, 2.93, -13.02], [-3.12, 5.172, -13.113], [0.815, 4.67, -12.874], [-1.6, 8.143, -10.579], [3.183, 3.66, -9.859], [-1.603, 2.751, -10.562], [1.609, 2.684, -10.667], [-3.103, 5.422, -10.59], [0.031, 5.466, -10.558], [-1.557, 6.352, -9.948], [-4.692, 6.272, -9.881], [-3.14, 3.638, -9.905], [-0.052, 3.672, -9.906], [-1.565, 6.35, -7.972], [-3.144, 3.638, -7.951], [-4.711, 6.345, -7.912], [-0.002, 3.633, -7.93], [1.566, 2.718, -7.274], [-1.571, 8.161, -7.284], [-1.574, 2.73, -7.274], [0.003, 5.451, -7.287], [-3.132, 5.449, -7.281], [3.142, 3.635, -7.891], [-3.139, 5.448, -5.382], [-1.574, 2.727, -5.375], [0.001, 5.45, -5.386], [0.002, -0.007, -5.38], [1.569, 2.722, -5.374], [-4.717, 6.353, -4.814], [-3.146, 3.632, -4.812], [-1.57, 6.354, -4.81], [3.147, 3.63, -4.816], [-0.0, 3.634, -4.811], [-4.718, 6.356, -2.846], [-3.145, 3.632, -2.846], [-1.573, 6.356, -2.846], [3.145, 3.632, -2.846], [0.0, 3.632, -2.846], [-3.145, 5.448, -2.178], [-1.573, 2.724, -2.178], [0.0, 5.448, -2.178], [0.0, 0.0, -2.178], [1.573, 2.724, -2.178], [-3.145, 5.448, -0.286], [-1.573, 2.724, -0.286], [0.0, 5.448, -0.286], [0.0, 0.0, -0.286], [1.573, 2.724, -0.286], [-4.718, 6.356, 0.286], [-3.145, 3.632, 0.286], [-1.573, 6.356, 0.286], [3.145, 3.632, 0.286], [0.0, 3.632, 0.286], [-4.718, 6.356, 2.252], [-3.145, 3.632, 2.252], [-1.573, 6.356, 2.252], [3.145, 3.632, 2.252], [0.0, 3.632, 2.252], [-3.145, 5.448, 2.919], [-1.573, 2.724, 2.919], [0.0, 5.448, 2.919], [0.0, 0.0, 2.919], [1.573, 2.724, 2.919], [-3.147, 5.446, 4.811], [-1.571, 2.724, 4.824], [0.003, 5.447, 4.816], [-0.001, -0.001, 4.812], [1.571, 2.728, 4.816], [-4.719, 6.356, 5.377], [-3.147, 3.635, 5.387], [-1.575, 6.355, 5.377], [3.148, 3.627, 5.387], [0.002, 3.635, 5.392], [1.576, 0.911, 7.333], [-1.568, 6.356, 7.333], [-3.151, 3.629, 7.357], [3.141, 3.628, 7.357], [0.002, 3.633, 7.374], [-1.578, 2.721, 7.988], [-3.143, 5.462, 8.005], [-6.276, 5.442, 8.005], [-0.016, 5.462, 8.019], [1.578, 2.703, 8.018], [-3.146, 5.415, 9.883], [4.691, 2.739, 9.883], [-1.565, 2.728, 9.902], [0.002, 5.434, 9.934], [1.563, 2.732, 9.933], [0.002, 3.632, 10.368], [3.147, 3.631, 10.38], [-3.146, 3.632, 10.379], [-1.621, 6.376, 10.564], [-4.724, 6.305, 10.562], [-2.121, 6.672, 12.532], [-4.712, 5.741, 12.538], [0.36, 3.827, 12.557], [-1.386, 1.182, 12.564], [-2.826, 3.658, 12.564], [2.006, 1.917, 14.688], [-0.485, 6.23, 14.668], [-2.925, 5.015, 14.886], [-0.268, 0.411, 14.886], [1.83, 4.692, 14.939], [-0.549, 3.315, 14.986], [-4.804, 5.405, 17.215], [-2.438, 6.764, 17.213], [0.011, 5.194, 17.173], [-2.352, 3.827, 17.255], [1.34, 2.856, 17.192], [-1.031, 1.503, 17.247], [-0.492, 3.356, 19.605], [1.87, 4.717, 19.622], [-0.344, 0.443, 19.606], [2.025, 1.788, 19.564], [-0.612, 6.295, 19.536], [-2.953, 4.908, 19.641]]}}], "notes_on_the_results": {"notes": ["in its cell the two crystals have mixed, so the interface isn't abrupt: the barrier there is that of the mixed layer found, and not of the contact's own crystal and face, and the interface energy includes the heat of that reaction, as far as this thin cell and short search let it go"]}, "run_times": ["structure search with the learned potential PET-MAD, 2 runs (71 to 125 atoms): 255 to 392 s each on 16 vCPUs (Intel Xeon).", "r²SCAN relaxation in our DFT code (125 atoms): 330 s on 16 vCPUs (AMD EPYC).", "r²SCAN single point in our DFT code (125 atoms): 432 s on 16 vCPUs (AMD EPYC)."]}